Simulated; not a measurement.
{"material": "amorphous Zn₇₁Sn₂₉ oxide", "nominal_atomic_percent": {"O": 56.33, "Sn": 12.66, "Zn": 31.0}, "how_its_cells_were_made": "The learned potential PET-MAD-S 1.6 cooled 6 melts of about 102 atoms (starting temperature 3100 to 3600 K) at 68 to 79 K/ps, with its pressure corrected to DFT's, to 45% of their starting temperature, and then to 300 K in a few ps. VASP, in r²SCAN+rVV10 without spin, then relaxed each glass's atoms and volume at 0 K. Springs kept the hot anions from pairing. So fast a quench leaves more disorder than a real glass has, and the composition may really crystallise or unmix.", "cells": 6, "density": {"method": "The volume that VASP's r²SCAN+rVV10 gave after the learned potential's quench.", "known_error": "It was 4% from the measured density (root mean square) in 45 oxide glasses and dense films.", "g_per_cm3": 6.1}, "thermal_conductivity": {"method": "Calculated by the harmonic theory of Allen and Feldman, in r²SCAN+rVV10 without spin, by our plane-wave PAW DFT code. That relaxed each cell's atoms again at its volume, to 0.003 eV/Å, and found its force constants by perturbation theory, at 500 eV and Γ. They were interpolated to 4×4×4 wavevectors, with the long-ranged forces of the Born charges. A mode's diffusivity sums its couplings to the others by the heat flux, and we gave that sum's delta function a Gaussian's standard deviation of 0.93 to 0.97 meV, which is four spacings of the lower half of the modes. The modes have Bose–Einstein statistics, and the structure is frozen at every temperature. Anharmonicity, the long free paths of sound waves, any electrons' heat and a film's interfaces are left out.", "known_error": "It usually reads low, and it failed its check on films. For about 55 bulk oxide glasses at room temperature, it gave a median 0.8 of the measured value, and 0.65 to 1.1 for eight in ten. About a quarter of those were measured as diffusivities, which we multiplied by our own heat capacities. For 19 oxide and nitride films the median was 0.8 too, but that range was 0.5 to 1.6, and it predicted the changes between one laboratory's films no better than assuming none. In–Zn and In–Ga–Zn oxides read 0.45 to 0.75, and no oxide of Hf or Zr could be checked. Other temperatures are nearly unchecked, and the cold values can be much lower still, as Si₃N₄'s was at 100 K.", "numerical_tests": "In tests on three to fourteen oxide cells each, other k-points, a higher cutoff or HSE06 moved the value at 300 K by under 2%. Twice the atoms moved Al₂O₃'s by 2%, and SiO₂'s by −1 ± 8%. VASP's force constants, with our own sum, agreed within 3% in two cells.", "cautions": ["Some of these results are doubtful; see the notes after them."], "at_300_k_w_per_m_k": 0.815, "its_standard_error_over_the_cells": 0.009, "by_cell_at_300_k_w_per_m_k": {"1": 0.81, "2": 0.821, "3": 0.814, "4": 0.779, "5": 0.843, "6": 0.823}, "thermal_diffusivity_at_300_k_mm2_per_s": 0.301, "by_temperature_w_per_m_k": {"100 K": 0.47, "150 K": 0.611, "200 K": 0.706, "250 K": 0.771, "300 K": 0.815, "400 K": 0.869, "500 K": 0.897, "600 K": 0.914}, "notes_on_the_results": {"cautions": ["In cells 3 and 5, the Bragg reflections are near or over our limit for a glass, so there may be some crystalline order."]}}, "minimum_thermal_conductivity": {"method": "Cahill and Pohl's formula, for comparison, with the speeds of sound from Voigt's averages of VASP's r²SCAN+rVV10 elastic constants. For those a learned potential proposed how the ions follow a strain.", "known_error": "For about 75 oxides and nitrides, the value at 300 K was a median 1.0 times the measured one, and 0.7 to 1.6 for eight in ten. Such cells' Young's moduli average about a fifth under the measured ones, so the speeds are probably a tenth low.", "longitudinal_and_transverse_speeds_km_per_s": [5.24, 2.58], "at_300_k_w_per_m_k": 0.97, "at_high_temperature_w_per_m_k": 1.1}, "thermodynamics": {"method": "Our harmonic sums over the same r²SCAN+rVV10 modes of our DFT code, at constant volume.", "known_error": "They weren't checked against measurements. They leave out anharmonicity, expansion, the glass transition and the configurational entropy.", "heat_capacity_j_per_g_k": {"100 K": 0.204, "150 K": 0.293, "200 K": 0.36, "250 K": 0.409, "300 K": 0.444, "400 K": 0.488, "500 K": 0.512, "600 K": 0.526}, "vibrational_entropy_at_300_k_j_per_k_and_mole_of_atoms": 22.2, "zero_point_energy_mev_per_atom": 61.3}, "vibrations": {"method": "Our sums over the same harmonic r²SCAN+rVV10 modes and Allen–Feldman diffusivities of our DFT code, with the cells pooled. A participation ratio is 1 where all atoms share a mode's energy equally.", "known_error": "They weren't checked against measurements. In four cells of various glasses, VASP's wavenumbers agreed within about 5 cm⁻¹ (root mean square). So small a cell describes the lowest band poorly, and overstates a localised mode's participation ratio.", "columns": ["per cent of the modes", "their mean diffusivity in mm²/s", "per cent of the conductivity at 300 K", "their mean participation ratio at Γ", "per cent of the infrared intensity at Γ, by the Born charges of every cell"], "by_wavenumber_per_cm": {"0 to 50": [1.8, 0.813, 6.3, 0.15, 0.3], "50 to 100": [9.7, 0.436, 17.6, 0.3, 1.2], "100 to 150": [13.1, 0.382, 20.4, 0.33, 2.3], "150 to 200": [10.0, 0.368, 14.6, 0.38, 3.6], "200 to 250": [8.8, 0.3, 10.1, 0.39, 5.6], "250 to 300": [7.5, 0.205, 5.6, 0.36, 7.9], "300 to 350": [6.0, 0.182, 3.8, 0.27, 12.4], "350 to 400": [5.7, 0.193, 3.6, 0.24, 13.3], "400 to 450": [6.2, 0.208, 3.9, 0.24, 15.8], "450 to 500": [6.5, 0.233, 4.2, 0.26, 12.7], "500 to 550": [6.5, 0.231, 3.8, 0.25, 9.1], "550 to 600": [6.2, 0.208, 3.0, 0.22, 6.6], "600 to 650": [5.5, 0.181, 2.1, 0.18, 5.0], "650 to 700": [4.1, 0.101, 0.8, 0.11, 2.4], "700 to 750": [2.0, 0.04, 0.1, 0.05, 1.6], "750 to 800": [0.2, 0.01, 0.0, 0.02, 0.2], "800 to 850": [0.1, 0.01, 0.0, 0.01, 0.1]}}, "dielectric_response": {"method": "Perturbation theory in r²SCAN+rVV10 by our DFT code, on a shifted 2×2×2 mesh, with the ions' part from the harmonic modes at Γ. One soft mode can dominate that part in a cell, so these are medians over every cell.", "known_error": "These weren't themselves checked against measurements. In 356 oxide cells both constants were a median 2% above those of a method in VASP, whose static constant erred by about 25% against measured oxides. That one was 1.6 to 1.8 times too high for five of nine films with much La or Zr, and only 0.4 to 0.6 of the four highest measured constants, those of Nb₂O₅, SrTa₂O₆, LaLuO₃ and a bismuth borate.", "electronic_dielectric_constant": 4.33, "static_dielectric_constant": 15.1, "mean_born_charges_e": {"O": -2.07, "Sn": 3.94, "Zn": 2.16}}, "run_times": ["r²SCAN+rVV10 relaxation, perturbation theory with a field and Allen–Feldman sums in our DFT code, 6 runs (101 to 103 atoms): 616 to 793 s each on 16 vCPUs (AMD EPYC)."]}